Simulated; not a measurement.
{"formula": "LaMgPdGe2", "space_group": "I-4m2", "property": "surface energy and work function", "of": {"face": "(1 0 3)", "terminations": ["Mg, with Ge at 0.24 Å beneath it as cut", "Pd, with Ge at 0.24 Å beneath it as cut"]}, "method": {"name": "r²SCAN on a slab", "program": "dft", "known_error": "In our r²SCAN tests, work functions were 0.2 eV too low on average and up to 0.7 (37 faces of 16 crystals), and five elements' mean surface energies within 21% of measurement; compounds' are untested."}, "notes": ["The surface stress is rough: in our test on one face of a metal, it went from 0.8 to 1.9 N/m with the mesh and the thickness.", "The cut breaks 11.1 La–Ge (3.26 Å), 8.3 La–Mg (3.51 Å), 8.3 La–Pd (3.51 Å), 5.5 Mg–Pd (3.02 Å), 2.8 Ge–Ge (2.49 Å), 2.8 Mg–Ge (2.63 Å) and 2.8 Pd–Ge (2.63 Å) bonds per nm², for the two new faces together.", "The slab's two sides differ, so its energy and stress are their means, and any pair of numbers is in the order of the terminations.", "The slab is bare and stoichiometric. A learned potential (PET-OMat) chose its cut and starting positions, from which r²SCAN relaxed it, with its middle held. A reconstruction may have been missed, and no other thickness was tried."], "structure": {"cell": {"a": 4.265, "c": 11.148}, "sites": [["La", "2a", 0, 0, 0], ["Mg", "2c", 0, 0.5, 0.25], ["Pd", "2d", 0, 0.5, 0.75], ["Ge", "4e", 0, 0, 0.3882]], "relaxed_in": "r²SCAN", "starting_structure": "a calculated one from the Open Quantum Materials Database", "slab": {"atoms": 30, "thickness_A": 16.8, "surface_cell": {"a": 4.27, "b": 8.75, "gamma": 104.1}}}, "values": {"mean_surface_energy_J_per_m2": 1.02, "work_function_eV": [3.56, 3.89], "mean_tensile_surface_stress_averaged_over_directions_N_per_m": 0.6, "outer_atoms_move_out_from_slab_middle_A": [{"Mg": -0.2}, {"Pd": -0.54}]}, "ground_state": {"method": "r²SCAN", "program": "dft", "energy_above_hull_meV_per_atom": 0, "magnetic_order": "none"}, "notes_on_the_results": {"notes": ["Another cut of this face gives 1.12 J/m², as the mean of its two sides."]}, "run_times": {"this_property": ["The learned potential PET-OMat, first guess at the structure, which DFT may not use (5 atoms): 8 s on 4 vCPUs (AMD EPYC).", "The learned potential PET-OMat, screening and relaxations of candidate slabs, 3 runs (at most 112 atoms): from 28 s (1 face) to 2.6 min (12 faces) on 16 vCPUs (AMD EPYC), summing to 3.9 min.", "r²SCAN relaxation in a fixed cell, 7 runs (cell with vacuum): from 41 s (15 atoms, 81 k-points, 5 steps) to 5.0 min (60 atoms, 25 k-points, 5 steps) on 16 vCPUs (Intel Xeon), summing to 17 min.", "r²SCAN single point, 10 runs: from 37 s (15 atoms, 169 k-points, cell with vacuum) to 8.8 min (60 atoms, 49 k-points, cell with vacuum) on 16 vCPUs (Intel Xeon), summing to 25 min.", "r²SCAN single point, 3 runs (5 atoms): from 1.7 min (2,028 k-points) to 2.8 min (2,184 k-points) on 4 vCPUs (Intel Xeon), summing to 6.7 min.", "Together these used 13 vCPU-hours.", "These runs were for 7 cuts of its faces together."]}}